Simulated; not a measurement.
{"formula": "VMn", "space_group": "Pm-3m", "property": "orbital make-up of the electronic states", "method": {"name": "r²SCAN, with Löwdin's projections of the states", "program": "our DFT code", "known_error": "In our tests on 61 crystals, our DFT code and VASP agreed within 0.05 eV on a centre and 1 point on a share nine times in ten, but another choice of orbitals often changes a share by 10 to 60% of itself, and typically moves a centre by 0.1 eV, or by 0.3 for an early metal's d and 0.7 for a metal's p."}, "notes": ["Our DFT code projects the states on free atoms' orbitals, made orthogonal by Löwdin's method, and our own script averages over energy, so counts and shares are approximate.", "A shell's centre is the mean energy of the middle 80% of its filled states, over all its element's atoms, and its marks are the means around their 10% and 90% points. Its count includes its share of the bonds, so a formally empty shell has one too.", "Energies are from the Fermi level, and states are counted down to −12 eV, or −17 for V 3d. A shell may have gaps between its marks, so its centre is a mean and needn't be a level. Weight in a distant band can pull a mark far out, and the centre too.", "Densities of states are of both spins, and are converged to about 5%, except beside narrow peaks and in dips. Those at the Fermi level are averaged over about 0.1 eV, so beside a steep edge they take in its tail.", "The rest of the states lies in shells that aren't named, such as most elements' outer s, or in no orbital, as between the atoms. Most metals' empty p shells aren't projected on, so their neighbours' counts and shares take in part of that weight.", "The remaining notes are on the crystal's structure and ground state.", "r²SCAN can give a metal moments that are too large, or that the real one lacks, and can choose the wrong order.", "r²SCAN's large moments on V made several metals' volumes over 5% too large in our tests."], "caution": "The crystal's structure or ground state is in some doubt; see the notes after the results.", "structure": {"cell": {"a": 2.975}, "sites": [["V", "1a", 0, 0, 0], ["Mn", "1b", 0.5, 0.5, 0.5]], "relaxed_in": "r²SCAN", "starting_structure": "a measured one from the Crystallography Open Database"}, "values": {"filled_shells": {"V 3d": {"electrons_per_atom": 3.9, "centre_eV": -1.99, "lower_mark_eV": -3.7, "upper_mark_eV": -0.6}, "Mn 3d": {"electrons_per_atom": 5.8, "centre_eV": -2.5, "lower_mark_eV": -3.7, "upper_mark_eV": -1.1}}, "states_at_the_fermi_level_per_eV_per_atom": 0.62, "mean_states_per_eV_per_atom_in_ranges_from_the_fermi_level": {"−1.5 to 0 eV": 0.98, "−0.3 to 0 eV": 0.47, "0 to 0.3 eV": 0.53, "0 to 1.5 eV": 0.8}, "shares_at_the_fermi_level_percent": {"V 3d": 55, "Mn 3d": 28, "the rest": 17}, "states_at_the_fermi_level_per_eV_per_atom_of_its_element": {"V 3d": 0.69, "Mn 3d": 0.35}}, "ground_state": {"method": "r²SCAN", "program": "our DFT code", "energy_above_hull_meV_per_atom": 0, "magnetic_order": "ferrimagnetic"}, "notes_on_the_results": {"notes": ["Within 1.5 eV of the Fermi level the density of states, per eV and atom and averaged over about 0.1 eV, is highest (2.01) at the upper end of that range. Within 1.5 eV of the Fermi level it is lowest (0.37) at +0.40 eV.", "The remaining notes are on the crystal's structure and ground state.", "Its volume ends 8% larger than in the measured structure from which it began, which is beyond the usual error.", "Learned potentials relaxed some other structures of this formula and put them higher, and DFT didn't calculate them, so one may still be lower."]}, "run_times": {"this_property": ["Our DFT code, r²SCAN single point with density of states (2 atoms, 12×12×12 k-mesh, 22×22×22 k-mesh for the density of states, spin-polarised): 8 s on 4 vCPUs (AMD EPYC)."]}}